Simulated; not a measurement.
{"formula": "C5H16Cl2O9P2Zn", "space_group": "P-1", "property": "Bader charges", "method": {"name": "r²SCAN+rVV10, with Bader's analysis of the density", "program": "our DFT code", "known_error": "In our tests on over 100 crystals, our DFT code's and VASP's mean charges of an element differed by 0.01 e in the median, and by about 0.3 e at most, in perchlorates, where our DFT code's match a calculation with all the electrons."}, "notes": ["Sites are numbered by element in the order of the structure's list, and are given only where an element's atoms differ by 0.05 e or more.", "A Bader charge is not an oxidation state: in a salt it's usually smaller, and in an alloy it also counts how the atoms share the space.", "Our own script averages the atoms' charges, and gives any maximum of the density on a bond between two like atoms of a non-metal or metalloid to those atoms.", "The remaining notes are on the crystal's structure and ground state.", "The gap in r²SCAN+rVV10 is typically 20 to 30% too narrow, by our tests."], "values": {"mean_charges_e": {"Zn": 1.48, "H": 0.26, "C": 0.0, "P": 3.66, "O": -1.4, "Cl": -0.22}, "charges_of_unlike_sites_e": {"H1": 0.09, "H2": 0.06, "H3": 0.01, "H4": 0.05, "H5": 0.02, "H6": 0.03, "H7": 0.62, "H8": 0.64, "H9": 0.63, "H10": 0.64, "H11": 0.03, "H12": 0.03, "H13": 0.62, "H14": 0.64, "H15": 0.03, "H16": 0.05, "C1": 0.4, "C2": -0.01, "C3": -0.82, "C4": -0.01, "C5": 0.45, "O1": -1.51, "O2": -1.38, "O3": -1.52, "O4": -1.22, "O5": -1.53, "O6": -1.38, "O7": -1.23, "O8": -1.25, "O9": -1.53}, "mean_basin_volumes_Å3": {"Zn": 8.7, "H": 4.9, "C": 9.1, "P": 3.4, "O": 16.0, "Cl": 28.8}}, "structure": {"cell": {"a": 7.259, "b": 8.28, "c": 11.624, "alpha": 95.6, "beta": 98.31, "gamma": 92.41}, "sites": [["Zn", "1a", 0, 0, 0], ["Zn", "1e", 0.5, 0.5, 0], ["H", "2i", 0.0118, 0.3092, 0.1524], ["H", "2i", 0.0593, 0.2509, 0.3593], ["H", "2i", 0.0811, 0.4612, 0.4071], ["H", "2i", 0.1536, 0.5899, 0.7723], ["H", "2i", 0.2529, 0.3703, 0.3314], ["H", "2i", 0.2376, 0.6787, 0.4989], ["H", "2i", 0.3128, 0.0174, 0.1461], ["H", "2i", 0.2972, 0.5545, 0.1685], ["H", "2i", 0.3279, 0.1737, 0.0871], ["H", "2i", 0.3312, 0.7807, 0.9295], ["H", "2i", 0.3668, 0.9666, 0.5398], ["H", "2i", 0.4136, 0.6199, 0.6072], ["H", "2i", 0.477, 0.6674, 0.1922], ["H", "2i", 0.4783, 0.8049, 0.0411], ["H", "2i", 0.4736, 0.6928, 0.4778], ["H", "2i", 0.462, 0.0919, 0.3486], ["C", "2i", 0.0056, 0.599, 0.7773], ["C", "2i", 0.1041, 0.3698, 0.3373], ["C", "2i", 0.1097, 0.1784, 0.7404], ["C", "2i", 0.3798, 0.7064, 0.5432], ["C", "2i", 0.3989, 0.8777, 0.6022], ["P", "2i", 0.0611, 0.3159, 0.8687], ["P", "2i", 0.2715, 0.0231, 0.789], ["O", "2i", 0.0576, 0.7832, 0.0659], ["O", "2i", 0.0676, 0.556, 0.1902], ["O", "2i", 0.1835, 0.9451, 0.8806], ["O", "2i", 0.2384, 0.105, 0.1183], ["O", "2i", 0.2414, 0.3939, 0.9308], ["O", "2i", 0.2638, 0.8883, 0.6825], ["O", "2i", 0.4314, 0.5556, 0.1659], ["O", "2i", 0.4505, 0.7418, 0.9632], ["O", "2i", 0.4635, 0.105, 0.8212], ["Cl", "2i", 0.107, 0.9186, 0.3312], ["Cl", "2i", 0.2096, 0.2915, 0.6383]], "relaxed_in": "r²SCAN+rVV10", "starting_structure": "a measured one from the Crystallography Open Database"}, "ground_state": {"method": "r²SCAN+rVV10", "program": "our DFT code", "energy_above_hull_meV_per_atom": 146, "magnetic_order": "none"}, "run_times": {"this_property": ["Our DFT code, r²SCAN+rVV10 single point with Bader charges (70 atoms, 60 k-points): 50 s on 16 vCPUs (AMD EPYC)."]}}